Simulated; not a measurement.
{"formula": "C15HF11N2O2", "space_group": "Cmc2_1", "property": "Bader charges", "method": {"name": "r²SCAN+rVV10, with Bader's analysis of the density", "program": "our DFT code", "known_error": "In our tests on over 100 crystals, our DFT code's and VASP's mean charges of an element differed by 0.01 e in the median, and by about 0.3 e at most, in perchlorates, where our DFT code's match a calculation with all the electrons."}, "notes": ["Sites are numbered by element in the order of the structure's list, and are given only where an element's atoms differ by 0.05 e or more.", "A Bader charge is not an oxidation state: in a salt it's usually smaller, and in an alloy it also counts how the atoms share the space.", "Our own script averages the atoms' charges, and gives any maximum of the density on a bond between two like atoms of a non-metal or metalloid to those atoms.", "The remaining notes are on the crystal's structure and ground state.", "In a crystal of molecules, the gap in r²SCAN+rVV10 was typically 35 to 45% narrower than by G₀W₀ in our tests."], "values": {"mean_charges_e": {"C": 0.81, "H": 0.16, "O": -1.18, "N": -1.28, "F": -0.66}, "charges_of_unlike_sites_e": {"C1": 1.31, "C2": 1.56, "C3": 0.52, "C4": 0.65, "C5": 0.65, "C6": 0.67, "C7": 0.67, "C8": 0.66}, "mean_basin_volumes_Å3": {"C": 7.4, "H": 5.0, "O": 18.2, "N": 10.9, "F": 15.3}}, "structure": {"cell": {"a": 25.807, "b": 9.345, "c": 5.96}, "sites": [["C", "4a", 0, 0.2278, 0], ["C", "8b", 0.0296, 0.2467, 0.3697], ["C", "8b", 0.0951, 0.2446, 0.0712], ["C", "8b", 0.115, 0.3522, 0.9355], ["C", "8b", 0.1274, 0.1325, 0.1334], ["C", "8b", 0.1661, 0.3482, 0.8639], ["C", "8b", 0.1785, 0.1278, 0.0648], ["C", "8b", 0.1979, 0.2366, 0.931], ["H", "4a", 0, 0.2982, 0.8546], ["O", "8b", 0.0575, 0.2504, 0.5319], ["N", "8b", 0.0436, 0.2478, 0.1474], ["F", "4a", 0, 0.0893, 0.9184], ["F", "8b", 0.0853, 0.4619, 0.8757], ["F", "8b", 0.108, 0.0241, 0.2501], ["F", "8b", 0.185, 0.4534, 0.7379], ["F", "8b", 0.2083, 0.0167, 0.1183], ["F", "8b", 0.2472, 0.233, 0.8664]], "relaxed_in": "r²SCAN+rVV10", "starting_structure": "a measured one from the Crystallography Open Database"}, "ground_state": {"method": "r²SCAN+rVV10", "program": "our DFT code", "energy_above_hull_meV_per_atom": 305, "magnetic_order": "none"}, "notes_on_the_results": {"notes": ["The basins leave out 5% of the cell, where the density is under 0.001 electrons per bohr³.", "The remaining notes are on the crystal's structure and ground state.", "Its volume ends 6% smaller than in the measured structure from which it began. The calculation leaves out thermal and zero-point expansion."]}, "run_times": {"this_property": ["Our DFT code, r²SCAN+rVV10 single point with Bader charges (62 atoms, 60 k-points): 81 s on 16 vCPUs (Intel Xeon)."]}}